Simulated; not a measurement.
{"formula": "Sc7GeS5", "space_group": "Cmcm", "property": "surface energy and work function", "of": {"face": "(1 3 0)", "termination": "ScGe, with 2 Sc at 0.39 Å and 2 S at 0.64 Å beneath it as cut"}, "method": {"name": "r²SCAN on a slab", "program": "dft", "known_error": "In our r²SCAN tests, work functions were 0.2 eV too low on average and up to 0.7 (37 faces of 16 crystals), and five elements' mean surface energies within 21% of measurement; compounds' are untested."}, "notes": ["The surface stress is rough: in our test on one face of a metal, it went from 0.8 to 1.9 N/m with the mesh and the thickness.", "The cut isn't flat, but goes round some atoms.", "The slab is bare and stoichiometric. A learned potential (PET-OMat) chose its cut and starting positions, from which r²SCAN relaxed it. A reconstruction may have been missed, and no other thickness was tried."], "values": {"surface_energy_J_per_m2": 0.8, "work_function_eV": 3.14, "tensile_surface_stress_averaged_over_directions_N_per_m": 1.5, "outer_atoms_move_out_from_slab_middle_A": {"Ge": 0.02, "Sc": -0.3}}, "structure": {"cell": {"a": 3.707, "b": 12.062, "c": 21.574}, "sites": [["Sc", "4c", 0, 0.4677, 0.25], ["Sc", "8f", 0, 0.094, 0.6148], ["Sc", "8f", 0, 0.1837, 0.1783], ["Sc", "8f", 0, 0.3606, 0.537], ["Ge", "4c", 0, 0.8047, 0.25], ["S", "4a", 0, 0, 0], ["S", "8f", 0, 0.2749, 0.0726], ["S", "8f", 0, 0.4526, 0.6429]], "relaxed_in": "r²SCAN", "starting_structure": "a calculated one from the Alexandria database", "slab": {"atoms": 104, "thickness_A": 10.9, "surface_cell": {"a": 8.2, "b": 21.57, "gamma": 90.0}}}, "ground_state": {"method": "r²SCAN", "program": "dft", "energy_above_hull_meV_per_atom": 15, "magnetic_order": "none"}, "notes_on_the_results": {"notes": ["The cut breaks 14.7 Sc–Sc (3.53 to 3.63 Å), 11.3 Sc–S (2.59 to 2.63 Å) and 3.4 Sc–Ge (2.70 to 2.82 Å) bonds per nm², for the two new faces together."]}, "run_times": {"this_property": ["The learned potential PET-OMat, first guess at the structure, which DFT may not use (26 atoms): 12 s on 4 vCPUs (Intel Xeon).", "The learned potential PET-OMat, screening and relaxations of candidate slabs, 4 runs: from 8 s (at most 112 atoms) to 5.0 min (at most 112 atoms, 13 faces) on 16 vCPUs (AMD EPYC), summing to 7.7 min.", "r²SCAN relaxation in a fixed cell, 5 runs (cell with vacuum): from 83 s (52 atoms, 30 k-points, 6 steps) to 3.2 min (104 atoms, 10 k-points, 5 steps) on 16 vCPUs, summing to 12 min.", "r²SCAN single point, 8 runs: from 94 s (26 atoms, 540 k-points) to 4.3 min (26 atoms, 525 k-points) on 16 vCPUs, summing to 20 min.", "r²SCAN single point (26 atoms, 504 k-points): 8.1 min on 4 vCPUs (Intel Xeon Platinum 8259CL).", "Together these used 11 vCPU-hours.", "These runs were for 5 cuts of its faces together."]}}